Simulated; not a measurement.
{"formula": "Ba6Ag2N", "space_group": "P2_1/c", "property": "electric field gradients and quadrupole couplings", "method": {"name": "r²SCAN", "program": "dft", "known_error": "In our tests on 74 crystals, none a known magnet or with a U, 83 quadrupole couplings lay typically 10% from the measured ones, but small ones can be far off, and in four salts with nearly degenerate d orbitals Fe's Mössbauer splittings were mostly 1.6 to 3 times too large."}, "notes": ["The gradients are for atoms at rest. Vzz is the tensor's principal value of largest size. A coupling is the size of eQVzz/h, for the isotope's tabulated quadrupole moment Q (Stone, IAEA, INDC(NDS)-0833, 2021). A site's number counts its element's sites in the structure's order.", "The remaining notes are on the crystal's structure and ground state.", "r²SCAN can give a metal moments that are too large, or that the real one lacks, and can choose the wrong order."], "caution": "Some of these results are doubtful; see the notes after them.", "structure": {"cell": {"a": 7.83, "b": 8.474, "c": 13.491, "beta": 124.76}, "sites": [["Ba", "4e", 0.1291, 0.0259, 0.2345], ["Ba", "4e", 0.2165, 0.7131, 0.0522], ["Ba", "4e", 0.3444, 0.1681, 0.0532], ["Ag", "4e", 0.2854, 0.0932, 0.748], ["N", "2a", 0, 0, 0]], "relaxed_in": "r²SCAN", "starting_structure": "a calculated one from the Alexandria database"}, "values": {"sites": {"Ba1": {"Vzz_1e21_V_per_m2": -11.2, "asymmetry": 0.38, "isotope": "137Ba", "quadrupole_coupling_size_MHz": 63.8, "highest_NQR_line_MHz": 32.7}, "Ba2": {"Vzz_1e21_V_per_m2": -13.6, "asymmetry": 0.6, "isotope": "137Ba", "quadrupole_coupling_size_MHz": 77.5, "highest_NQR_line_MHz": 41.0}, "Ba3": {"Vzz_1e21_V_per_m2": -12.3, "asymmetry": 0.5, "isotope": "137Ba", "quadrupole_coupling_size_MHz": 70.4, "highest_NQR_line_MHz": 36.6}, "Ag": {"Vzz_1e21_V_per_m2": null}, "N": {"Vzz_1e21_V_per_m2": 0.51, "asymmetry": 0.91, "Vzz_axis": "towards a neighbouring Ba", "isotope": "14N", "quadrupole_coupling_size_MHz": 0.254, "highest_NQR_line_MHz": 0.248}}}, "ground_state": {"method": "r²SCAN", "program": "dft", "energy_above_hull_meV_per_atom": 14, "magnetic_order": "ferromagnetic", "kind_of_order_is_decided_in_this_method": false}, "notes_on_the_results": {"notes": ["In 10²¹ V/m², Vzz comes out as +4.61 (asymmetry 0.72) at Ag. That isn't given as a value, since it changes much with the k-points.", "At N, a coarser mesh of k-points changes the gradient by 16%.", "By Löwdin's projections, N's p orbital along the axis of Vzz holds 1.38 electrons, and the two across it 1.39 each on average. These counts move charge from anions to cations, so they compare only between sites with like neighbours, and to about 0.03 electron. In our tests an imbalance of under 0.2 electron followed the gradient poorly.", "At Ba1, Ba2 and Ba3, a coarser mesh of k-points may change the gradient by up to a quarter, or by 0.04 × 10²¹ V/m² where it is small.", "The gradients are those of the magnetic state, whose order, uneven filling of the orbitals or slight distortion can give a site a gradient or an asymmetry that the structure's symmetry forbids. Where it makes a site's atoms differ, the largest is given. Vzz runs from −12.3 to −11.1 at Ba3 and from +4.21 to +4.61 at Ag. An NQR line leaves out the hyperfine field of that order, which would split it.", "Where the asymmetry is near 1, Vzz's sign and axis say little.", "The remaining notes are on the crystal's structure and ground state.", "The magnetic order is undecided, since a rougher run with opposed spins, which are slight within the atomic spheres, ended near or below parallel spins and wasn't followed up.", "A distortion to a lower symmetry shifts atoms by up to 0.03 Å, which is averaged out in the structure that is given."]}, "run_times": {"this_property": ["r²SCAN single point with electric field gradients (18 atoms, 240 k-points, spin-polarised): 6.4 min on 32 vCPUs (AMD EPYC).", "r²SCAN single point with electric field gradients (18 atoms, 120 k-points, spin-polarised): 38 min on 16 vCPUs (AMD EPYC).", "r²SCAN single point (18 atoms, 120 k-points, spin-polarised): 30 min on 16 vCPUs (AMD EPYC).", "Together these used 22 vCPU-hours."]}}